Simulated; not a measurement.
{"formula": "LaCoIrSn2", "space_group": "P4/nmm", "property": "orbital make-up of the electronic states", "method": {"name": "r²SCAN, with Löwdin's projections of the states", "program": "our DFT code", "known_error": "In our tests on 61 crystals, our DFT code and VASP agreed within 0.05 eV on a centre and 1 point on a share nine times in ten, but another choice of orbitals often changes a share by 10 to 60% of itself, and typically moves a centre by 0.1 eV, or by 0.3 for an early metal's d and 0.7 for a metal's p."}, "notes": ["Our DFT code projects the states on free atoms' orbitals, made orthogonal by Löwdin's method, and our own script averages over energy, so counts and shares are approximate.", "A shell's centre is the mean energy of the middle 80% of its filled states, over all its element's atoms, and its marks are the means around their 10% and 90% points. Its count includes its share of the bonds, so a formally empty shell has one too.", "Energies are from the Fermi level, and states are counted down to −12 eV, or −17 for La 5d, Sn 5s and Sn 5p. A shell may have gaps between its marks, so its centre is a mean and needn't be a level. Weight in a distant band can pull a mark far out, and the centre too.", "Densities of states are of both spins, and are converged to about 5%, except beside narrow peaks and in dips. Those at the Fermi level are averaged over about 0.1 eV, so beside a steep edge they take in its tail.", "The rest of the states lies in shells that aren't named, such as most elements' outer s, or in no orbital, as between the atoms. Most metals' empty p shells aren't projected on, so their neighbours' counts and shares take in part of that weight.", "The d shell of La is wide enough to take in part of the neighbours' states, so its weight in the filled states and at the Fermi level can be too high.", "The f shell of La is empty in the free atom, so its count is mixed in from other states, and its weight in the filled states and at the Fermi level depends much on the projection.", "These states are calculated without spin–orbit coupling, which would split Ir 5d and Sn 5p.", "The remaining notes are on the crystal's structure and ground state.", "r²SCAN puts the magnetic metals Cr, Fe and Co too low in energy beside many of their compounds, so one that has been made can seem unstable, most of all where that element is among its competing phases.", "r²SCAN can give a metal moments that are too large, or that the real one lacks, and can choose the wrong order."], "caution": "The crystal's structure or ground state is in some doubt; see the notes after the results.", "values": {"filled_shells": {"La 5d": {"electrons_per_atom": 2.2, "centre_eV": -2.47, "lower_mark_eV": -7.1, "upper_mark_eV": -0.4}, "La 4f": {"electrons_per_atom": 0.2, "centre_eV": -1.57, "lower_mark_eV": -4.4, "upper_mark_eV": -0.2}, "Co 3d": {"electrons_per_atom": 7.9, "centre_eV": -1.64, "lower_mark_eV": -3.1, "upper_mark_eV": -0.5}, "Ir 5d": {"electrons_per_atom": 8.1, "centre_eV": -2.67, "lower_mark_eV": -4.5, "upper_mark_eV": -1.3}, "Sn 5s": {"electrons_per_atom": 1.4, "centre_eV": -7.85, "lower_mark_eV": -9.6, "upper_mark_eV": -3.2}, "Sn 5p": {"electrons_per_atom": 2.8, "centre_eV": -3.17, "lower_mark_eV": -6.0, "upper_mark_eV": -0.8}}, "states_at_the_fermi_level_per_eV_per_atom": 0.51, "mean_states_per_eV_per_atom_in_ranges_from_the_fermi_level": {"−1.5 to 0 eV": 0.94, "−0.3 to 0 eV": 0.66, "0 to 0.3 eV": 0.52, "0 to 1.5 eV": 0.53}, "shares_at_the_fermi_level_percent": {"Co 3d": 34, "La 5d": 22, "Sn 5p": 20, "Ir 5d": 12, "La 4f": 3, "Sn 5s": 2, "the rest": 8}, "states_at_the_fermi_level_per_eV_per_atom_of_its_element": {"La 5d": 0.56, "La 4f": 0.077, "Co 3d": 0.86, "Ir 5d": 0.31, "Sn 5s": 0.024, "Sn 5p": 0.25}}, "structure": {"origin_choice": 2, "cell": {"a": 4.445, "c": 10.655}, "sites": [["La", "2c", 0.25, 0.25, 0.2515], ["Co", "2c", 0.25, 0.25, 0.629], ["Ir", "2a", 0.75, 0.25, 0], ["Sn", "2b", 0.75, 0.25, 0.5], ["Sn", "2c", 0.25, 0.25, 0.8649]], "relaxed_in": "r²SCAN", "starting_structure": "a calculated one from the Open Quantum Materials Database"}, "ground_state": {"method": "r²SCAN", "program": "our DFT code", "energy_above_hull_meV_per_atom": 148, "magnetic_order": "antiferromagnetic"}, "notes_on_the_results": {"notes": ["Within 1.5 eV of the Fermi level the density of states, per eV and atom and averaged over about 0.1 eV, is highest (1.48) at −0.90 eV. Within 1.5 eV of the Fermi level it is lowest (0.37) at +1.20 eV.", "The remaining notes are on the crystal's structure and ground state.", "In its magnetic order, a distortion strains the crystal by up to 0.4%, which is averaged out in the structure that is given."]}, "run_times": {"this_property": ["Our DFT code, r²SCAN single point with density of states (20 atoms, 144 k-points, 847-point k-mesh for the density of states, spin-polarised): 85 s on 16 vCPUs (AMD EPYC)."]}}